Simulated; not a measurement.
{"step": "AlH2(CH3)* → AlH2* + CH3*", "face": "Al₃Ta(110)", "about": "Part of a network of reactions for the thermal atomic layer deposition of Al3Ta on itself. The slab was cut from the crystal at rev-vdW-DF2's lattice (a = 3.846, c = 8.550 Å), and is 8.1 Å thick, with its lowest 57% of atoms held and Al outermost. In rev-vdW-DF2 it had the lowest surface energy of 23 endings of 9 low-index faces that aren't polar, each in its smallest cell, at chemical potentials midway between those of the film's equilibria with its two neighbouring solids. In rev-vdW-DF2's tests of this slab with Cl, CO and an adatom, a finer k-mesh than the energies' moved an energy of adsorption by up to 0.01 eV (0.7%), a wider cell (where the site was the same) by 0.01 eV (0.6%), and more held layers by 0.04 eV (2.3%), where the percentages are of those energies' mean size.", "method": "Plane-wave PAW DFT in our DFT code. rev-vdW-DF2 made the structures and vibrations, from starts that learned potentials proposed, and r²SCAN+rVV10, optB88-vdW and RPBE are single points on those structures. optB88-vdW is close kin to rev-vdW-DF2, so their agreement shows little, and RPBE has no dispersion, so it binds large fragments too weakly. A star marks what is adsorbed. Each fragment is alone in its cell on a clean face, where a film that grows is crowded and rough. Energies are electronic, with no zero-point energy unless they say so. The slab is Al66Ta18, with its lowest 48 atoms held, in a cell of 1.40 nm² by 25 Å, with a dipole correction. Its k-mesh is 2×2 shifted for structures and 3×3 for energies, which are extrapolated from a Gaussian smearing of 0.2 eV. Each energy had a search for lower electronic states. rev-vdW-DF2's also tested for a magnet, and the other methods have spin only where it found one. Wavenumbers are with the slab held still, so by the reduced mass the stretch of a bond to one of its atoms is too low, by up to about half where that atom is much the lighter. Reactants and products are each at their lowest found, and apart, from runs that aren't among those timed here. Free molecules and solids were relaxed in rev-vdW-DF2 too, in cells and meshes of their own, and each method has one cutoff for them and the slab. Atoms count as bonded within 1.22 times the sum of their covalent radii plus 0.1 Å, and hollows of different stacking aren't told apart.", "search": "The learned potential PET-MAD began 18 scans and 40 guesses with the bonds half made, and refined the lowest, which it also tried at 24 other places. Another learned potential climbed from 32 copies of the lowest tops. DFT tried 3 of the lowest paths, and a lower one may exist. Moves between sites and conformers are taken to be faster than the step. One calculator jumped between all these structures, which is the likely cause of any warning on its trajectory's energy.", "known_errors": ["Against 15 barriers of small molecules on Ru, Rh, Ir and NiAl, derived from measurements (three are those of functionals that match molecular beams, one of them RPBE), the mean absolute error was 0.41 eV (46% of the mean size) in rev-vdW-DF2, 0.50 (55%) in r²SCAN+rVV10, 0.35 (39%) in optB88-vdW and 0.16 (18%) in RPBE. On average rev-vdW-DF2 put the 7 from the gas 0.56 eV (77%) too low, the 5 splittings on the surface 0.29 eV (31%) too low and the 3 recombinations 0.28 eV (22%) too high. In rev-vdW-DF2, 29 differences between them of over 0.2 eV (0.87 on average) were 58% off, and 86% had the right sign. So rev-vdW-DF2 missed our pass mark (0.2 eV and 25%, with differences under 50% off and 85% right in sign). RPBE met it. Trends between faces are barely tested. No measured case had a halogen, a precursor or a large ligand, or was on Mo or a silicide.", "In all 26 whole reactions that were checked against tabulated enthalpies (of metal halides, carbonyls and RuO₄), all four methods put the way from the gaseous precursor to the film too far uphill, by a mean 1.6 to 1.9 eV a molecule (47% to 57% of the mean size). Their spread doesn't show this error, and how it's shared among the steps is unknown.", "A random 162 steps were searched again on PET-MAD alone, about three times as hard and from another seed. In rev-vdW-DF2 its top was over 0.1 eV lower (about 14% of a typical barrier) in 24, and that much higher in 11. Only 10 of the lower ones were converged saddles that lead to the products, and those were at most 0.5 eV lower.", "As a test of the program alone, VASP made r²SCAN+rVV10 single points on the same structures for 1099 steps of smaller fragments without spin. Its barriers differed from our DFT code's by a mean 0.004 eV (0.6% of their mean size), and by at most 0.03."], "outcome": "The top is a saddle that was converged on DFT's forces, with a negative curvature along its mode. DFT relaxations from its two sides gave the structures before and after it. Those could stop at 0.05 eV/Å, so either may be a shelf and no true minimum.", "top_above_the_reactants_eV": {"rev-vdW-DF2": 0.91, "r²SCAN+rVV10": 1.02, "optB88-vdW": 0.95, "RPBE": 0.99, "range": "0.11 eV, 11% of their mean size (0.11 eV without RPBE)"}, "top_above_the_free_molecule_eV": {"rev-vdW-DF2": -1.27, "r²SCAN+rVV10": -1.44, "optB88-vdW": -1.19, "RPBE": -0.71, "range": "0.73 eV, 63% of their mean size (0.25 eV without RPBE)", "signs": "agree"}, "reaction_energy_eV": {"rev-vdW-DF2": 0.79, "r²SCAN+rVV10": 0.94, "optB88-vdW": 0.78, "RPBE": 0.79, "range": "0.16 eV, 19% of their mean size (0.16 eV without RPBE)", "signs": "agree"}, "rates": {"about": "By transition-state theory, at kT/h over the highest in free energy of the top and the two sides, with no tunnelling, diffusion or count of equivalent paths. Where two fragments meet, a constant is per site, and is to be multiplied by both coverages. The adsorbate's atoms vibrate harmonically on a rigid slab, with imaginary modes and those under 50 cm⁻¹ raised to that, which understates the entropy of what is loosely bound.", "°C": [200, 300, 400], "forward": {"rev-vdW-DF2_zero_point_change_to_the_top_eV": -0.1, "rev-vdW-DF2_prefactor_over_the_top_at_300_°C_per_s": "5.5e+12", "log10_rate_constant_per_s": {"rev-vdW-DF2": [4.1, 5.6, 6.8], "r²SCAN+rVV10": [2.9, 4.7, 5.9], "optB88-vdW": [3.7, 5.3, 6.5], "RPBE": [3.2, 4.9, 6.1], "range": [1.2, 0.9, 0.9], "range_without_RPBE": [1.2, 0.9, 0.9]}}, "backward": {"rev-vdW-DF2_zero_point_change_to_the_top_eV": -0.05, "rev-vdW-DF2_prefactor_over_the_top_at_300_°C_per_s": "9.6e+11", "log10_rate_constant_per_s": {"rev-vdW-DF2": [11.2, 11.3, 11.5], "r²SCAN+rVV10": [11.6, 11.7, 11.8], "optB88-vdW": [10.7, 11.0, 11.1], "RPBE": [10.3, 10.6, 10.8], "range": [1.3, 1.1, 1.0], "range_without_RPBE": [0.9, 0.7, 0.7]}}, "from_the_gas": {"about": "Of an ideal gas that is trapped at every collision, and then either leaves or takes this step, on 15 sites a nm².", "collisions_per_site_and_s_at_10_Pa": [12000.0, 11000.0, 10000.0], "log10_chance_per_collision": {"rev-vdW-DF2": [0.0, 0.0, 0.0], "r²SCAN+rVV10": [0.0, 0.0, 0.0], "optB88-vdW": [0.0, 0.0, 0.0], "RPBE": [0.0, 0.0, -0.1], "range": [0.0, 0.0, 0.1], "range_without_RPBE": [0.0, 0.0, 0.0]}}}, "in_rev-vdW-DF2": {"apart": {"AlH2(CH3)*": "Al to 2 Al and 1 Ta; H to 1 Al (×2)", "AlH2*": "Al to 3 Al and 1 Ta; H to 1 Al", "CH3*": "C to 1 Al"}, "along_the_path": {"before": {"eV_against_the_top_on_the_structures_mesh": -0.32, "parting_Al1–C2_Å": 2.11, "bonded": "Al to 4 Al and 1 Ta; C to 1 Al; H to 1 Al"}, "top": {"eV_against_the_top_on_the_structures_mesh": 0.0, "parting_Al1–C2_Å": 2.69, "bonded": "Al to 4 Al and 1 Ta; C to 1 Al; H to 1 Al"}, "after": {"eV_against_the_top_on_the_structures_mesh": -0.06, "parting_Al1–C2_Å": 3.23, "bonded": "Al to 3 Al and 1 Ta; C to 1 Al; H to 1 Al (×2)"}}, "at_the_top": {"bonds_to_the_slab_Å": {"Al1–Al(s)": [2.63, 2.67, 2.91, 3.09], "Al1–Ta(s)": [2.63], "C2–Al(s)": [2.07], "H6–Al(s)": [1.88]}, "own_bonds_Å": {"C2–H3": 1.12, "C2–H4": 1.11, "C2–H5": 1.1, "Al1–H6": 1.73, "Al1–H7": 1.69}, "bader_charge_e": -1.01, "bader_charges_e": {"Al1": 1.38, "C2": -0.73, "H3": -0.08, "H4": 0.02, "H5": 0.01, "H6": -0.82, "H7": -0.78}, "work_function_eV": {"clean": 4.01, "with_it": 4.04}, "d_band_centre_of_the_bonded_atoms_when_clean_eV": 0.47, "largest_move_of_a_slab_atom_Å": 0.27, "wavenumbers_cm-1": "211i 91 119 130 203 237 289 409 522 536 599 629 922 1190 1352 1363 1389 1467 2788 2915 2985", "structure_Å": "Al1 0.00 0.00 1.30; C2 1.30 2.13 2.32; H3 0.46 1.63 2.87; H4 1.27 3.17 2.70; H5 2.23 1.67 2.70; H6 1.23 -1.11 1.80; H7 -1.26 -0.94 1.93; Ta(s) -0.07 0.25 -1.33; Al(s) 1.36 -1.90 0.09; Al(s) -1.45 2.36 -0.06; Al(s) -1.46 -1.88 0.09; Al(s) 1.33 2.38 0.27"}}, "notes": ["No barrier was sought between the gas and its adsorbed state."], "run_times": ["a search for a fragment's poses with the learned potential PET-MAD (91 atoms): 352 s on 16 vCPUs (Intel Xeon).", "a search for a step's saddles with the learned potential PET-MAD (91 atoms): 1,056 s on 16 vCPUs (AMD EPYC).", "rev-vdW-DF2 search for a saddle and its ends in our DFT code, with the learned potential PET-MAD choosing the steps, 2 runs (91 atoms): 557 to 833 s each on 16 vCPUs (AMD EPYC, Intel Xeon).", "rev-vdW-DF2 relaxation of a slab in our DFT code (84 atoms): 35 s on 16 vCPUs (AMD EPYC).", "rev-vdW-DF2 single point on a slab in our DFT code, with a search for lower electronic states, 3 runs (84 to 91 atoms): 18 to 240 s each on 16 vCPUs (AMD EPYC).", "r²SCAN+rVV10 single point on a slab in our DFT code, with a search for lower electronic states, 2 runs (84 to 91 atoms): 126 to 153 s each on 16 vCPUs (AMD EPYC).", "optB88-vdW single point on a slab in our DFT code, with a search for lower electronic states, 2 runs (84 to 91 atoms): 29 to 49 s each on 16 vCPUs (AMD EPYC).", "RPBE single point on a slab in our DFT code, with a search for lower electronic states, 2 runs (84 to 91 atoms): 28 to 56 s each on 16 vCPUs (AMD EPYC, Intel Xeon).", "searches for saddles and their ends with a learned potential, and not DFT (91 atoms): 26 s on one shared H100.", "rev-vdW-DF2 force constants of an adsorbate by finite differences in our DFT code, 2 runs (91 atoms): 241 to 894 s each on 16 vCPUs (AMD EPYC, Intel Xeon)."]}